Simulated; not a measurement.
{"formula": "BaNi5Ge2", "space_group": "Immm", "property": "optical response and colour of a metal", "method": {"name": "r²SCAN", "program": "dft", "known_error": "In our tests on 21 metals, its reflectance near 633 nm missed the measured one by 4 percentage points in the median, but by 19 to 28 in copper, TiN and AuAl₂, and in an earlier test by 38 in VN."}, "notes": ["The spectrum is that of independent particles, without local fields or spin–orbit coupling. The free electrons' damping isn't calculated, but taken as 0.1 eV. The transitions between bands are smeared by 0.1 eV, and their lifetimes, which would smooth peaks and dips, are left out.", "A reflectance is a flat surface's at normal incidence, and the colour is that of its mirror reflection in daylight. They and ε are means over polarisations. The film is free-standing and has that mean ε, and the sunlight is AM1.5G. The sphere is far smaller than the wavelength, and a value for a range is a mean over photon energy.", "The lowest plasmon is taken as the first energy at which ε₁ rises through zero with an ε₂ under 2, or under 5 if that zero is sharp. The strongest peak of energy loss can lie far higher. Over 8 eV ε₁ often grazes zero, so the plasmon can be many eV wide, and another zero could have counted. Its energy hasn't been tested against measurement."], "values": {"unscreened_plasma_energy_of_free_electrons_eV": 3.37, "least_unscreened_plasma_energy_over_polarisations_eV": 2.9, "polarisation_of_plasmon_and_onset": "along b", "lowest_plasmon_eV": 12.85, "interband_onset_eV": null, "reflectance_percent": {"450 nm": 52, "550 nm": 54, "633 nm": 59, "650 nm": 60}, "permittivity_at_633_nm": {"ε1": -6.1, "ε2": 17}, "interband_ε2": {"0.5 eV": 64, "0.75 eV": 41, "1 eV": 34, "1.25 eV": 35, "1.5 eV": 26, "2 eV": 16, "3 eV": 9.3, "5 eV": 5.4}, "plasmonic_quality_−ε1/ε2_at_633_nm": 0.36, "colour_CIELAB": {"L*": 79, "a*": 2, "b*": 3, "C*": 4}, "sunlight_absorbed_by_an_opaque_piece_percent": 40, "daylight_through_a_10_nm_film_percent": 29, "width_of_hyperbolic_range_eV": 0.0, "absorption_of_a_small_sphere_in_water_um2_per_um3": {"400 to 700 nm": 22, "700 to 1350 nm": 5.0}, "mean_interband_ε2_from_800_to_2500_nm": 38}, "structure": {"cell": {"a": 3.773, "b": 6.707, "c": 9.765}, "sites": [["Ba", "2a", 0, 0, 0], ["Ni", "2d", 0.5, 0, 0.5], ["Ni", "8l", 0, 0.1825, 0.3438], ["Ge", "4j", 0.5, 0, 0.2648]], "relaxed_in": "r²SCAN", "starting_structure": "a guess, made by putting other elements into a known structure and scaling its cell"}, "ground_state": {"method": "r²SCAN", "program": "dft", "energy_above_hull_meV_per_atom": 161, "magnetic_order": "none"}, "notes_on_the_results": {"notes": ["The free electrons' plasma energy is 3.37 eV (3.3 along a, 3.9 along b and 2.9 along c). The plasmon is given for light polarised along b, where the crystal conducts best. That polarisation's ε₁ first rises through zero at 4.23 eV, but with an ε₂ of 6.0 that is too damped to count as a plasmon. The lowest zero that is sharp, or has little loss, is the plasmon at 12.85 eV.", "Up to 8 eV, the mean ε₂ of the transitions between bands has a local peak of 6.8 at 5.4 eV. For light polarised along b, the ε₂ of the transitions between bands is already over 1 at 0.3 eV, the lowest energy that is looked at, so no onset is given. A clear window, in which it stays under 1 just above the plasmon, is looked for only where the plasmon lies under 5 eV.", "At 633 nm, depending on the polarisation, it reflects 61% along a, 59% along b and 58% along c, a contrast of 3 points.", "Between 0.5 and 5 eV, a small sphere of it in water absorbs with its most prominent peak at 4.24 eV, where its cross-section for each volume is 63 μm² per μm³ and ε is −2.1 + 4.6i for the polarisation that absorbs most. The sphere's plasmon needs ε₁ near −3.5 and a small ε₂.", "From 5.39 eV to 6.79 eV, ε₁ is negative for one polarisation and positive for another, and that is the widest of several such stretches. But to count as hyperbolic it has to be larger in size than ε₂ in both, and no such range is 0.05 eV wide. Within that stretch it comes nearest at 5.96 eV, where ε is −0.97 + 4.5i along a, −0.50 + 5.7i along b and 1.2 + 5.6i along c."]}, "run_times": {"this_property": ["r²SCAN single point with independent-particle optics (8 atoms, 540 k-points, 270-point k-mesh for the optics, 133 bands, k·p interpolation between the k-points): 93 s on 4 vCPUs (AMD EPYC)."]}}